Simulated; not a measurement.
{"formula": "NaHoSe2", "space_group": "R-3m", "property": "quasiparticle band gap", "method": {"name": "G₀W₀ from r²SCAN, without phonons or spin–orbit coupling", "program": "our DFT code", "known_error": "In our tests on six semiconductors with 4f electrons in the core, G₀W₀ from r²SCAN missed the measured optical gap by up to 0.5 eV, either way."}, "notes": ["The 4f electrons of Ho are held in the core, so this is the gap between the other bands, and any 4f level inside it is missed. There is no harder PAW file with that core, so every run has the usual one for Ho.", "Excitons absorb light below this gap: by some tens of meV in a covalent semiconductor, by up to several tenths of an eV in an oxide, and by 1 to 4 eV where molecular ions or separate groups, such as NO₂⁻ or VO₄³⁻, hold them.", "Our DFT code gives the quasiparticle levels, and our own scripts extrapolate them in plane waves and k-points and interpolate them onto a denser mesh of k-points.", "Coordinates of k are in the reciprocal axes of the conventional cell.", "The remaining notes are on the crystal's structure and ground state.", "Ho is calculated as trivalent, with its 4f electrons held in the core, so their moment and levels are left out. Its PAW file is pslibrary's, regenerated with an added f projector that was set by agreement with VASP."], "structure": {"cell": {"a": 4.085, "c": 20.578}, "sites": [["Na", "3a", 0, 0, 0], ["Ho", "3b", 0, 0, 0.5], ["Se", "6c", 0, 0, 0.2439]], "relaxed_in": "r²SCAN+rVV10", "starting_structure": "a calculated one from the Materials Project"}, "values": {"band_gap_eV": 3.4, "gap_type": "indirect", "valence_top_at": "Γ", "conduction_bottom_at": "zone-boundary point k = (0, 0.5, 1)", "least_direct_gap_eV": 4.44, "least_direct_gap_at": "zone-boundary point k = (0, 0.5, 1)", "numerical_error_eV": 0.06, "quasiparticle_weight_at_valence_top": 0.79, "quasiparticle_weight_at_conduction_bottom": 0.81, "gap_between_the_same_states_in_r²SCAN_eV": 2.23, "gap_between_the_same_states_with_bare_exchange_eV": 8.5}, "ground_state": {"method": "r²SCAN+rVV10", "program": "our DFT code", "energy_above_hull_meV_per_atom": 0, "band_gap_eV": 2.2, "magnetic_order_without_4f_moments": "none"}, "notes_on_the_results": {"notes": ["G₀W₀ starts from r²SCAN without rVV10, whose gap on this structure is 2.23 eV.", "On 128 k-points, with the screening and the empty bands cut off at 100 eV, G₀W₀'s gap is an unconverged 3.17 eV. Extrapolating the mesh, from 49 and 128 points, changes that by 0.00 eV. Extrapolating the basis, by runs with harder PAW files and cutoffs of up to 400 eV on a coarser mesh, and by a remainder that is fitted to higher cutoffs in small cells, changes it by +0.24 eV. The numerical error is about ±0.06 eV, mostly from the basis."]}, "run_times": {"this_property": ["Our DFT code, G₀W₀@r²SCAN quasiparticle energies with their ground state, 7 runs (4 atoms): from 6 s (4 k-points, 251 bands, 100 eV screening cutoff) to 62 s (128 k-points, 251 bands, 100 eV screening cutoff) on 4 vCPUs (Intel Xeon), summing to 3.1 min.", "Our DFT code, r²SCAN+rVV10 single point with band energies, 2 runs (4 atoms, 108 k-points): 6 s (bands at 12 k-points) and 7 s (bands at 11 k-points) on 4 vCPUs (Intel Xeon).", "Together these used 13 vCPU-minutes."]}}